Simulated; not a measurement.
{"material": "Pt₂Si on GaP(110)", "family": "semiconductors under one contact", "design": {"semiconductor": "GaP", "face": "(110)", "contact": "Pt2Si"}, "name": "Pt₂Si on GaP(110)", "semiconductor": "GaP", "semiconductor_face": "(110)", "contact": "Pt2Si", "contact_structure": "ThH₂ type", "contact_space_group": "I4/mmm", "spin": "none, so any magnetic order is left out", "terminating_element": null, "segregated_element": null, "method": "Periodic cells of alternating semiconductor and contact, each with two interfaces and its own orientation of the contact, which takes the strain. The learned potential PET-MAD chose each cell's endings and arrangement. Our DFT code then relaxed all but the semiconductor's middle in r²SCAN (PAW, 480 eV). A barrier joins r²SCAN's Fermi level to the bulk's HSE06 band edges through the electrostatic potential in that middle, with spin–orbit coupling in the valence edge. It and the interface energy are means of the cell's two interfaces. The interface energy is against the bulk semiconductor and the strained contact, whose strain energy is the learned potential's, at the chemical potentials given, which are in the middle of any range that is left free, and against the pure element for any added atoms. That with no reservoir has each cell at the potentials that favour it least, of those that the two crystals allow. A relaxation has settled once its forces are under 0.12 eV/Å and the next step promises under 0.03 eV, or once they are under 0.35 eV/Å and two steps have gained under 0.03 eV.", "check_against_measurements": {"summary": "The calculated electron barriers were compared with 84 published values, for cleanly laid metals and a few silicides on 16 semiconductors, and their difference between two semiconductors under one contact was 0.42 eV off (root mean square), or 0.38 eV without two partly finished cases. Diamond, SiC, GaN and ZnO were then set aside, as their barriers had been 0.6 to 1.2 eV off in separate checks of changing the contact, and on the other eleven it was 0.30 eV off, against 0.58 eV for predicting none, with barriers that were 0.16 eV too low on average, and nearly 0.4 eV on ZnS, ZnTe and CdTe. The difference between two contacts on one III–V crystal was worse than predicting none, and so was that between two nitrides or other such compounds on Si or Ge. On Ge, counting a later comparison, six of the seven contacts that were calculated under 0.35 eV measure 0.49 to 0.60. The ordered alloys, InAs, GaSb, AlSb, AlP, BP, BAs, BeTe, CdSe, the polar faces of CdS, compound contacts on any of these but Si and Ge, hole barriers, interface energies and the effect of changing the face are unchecked.", "properties": {"electron barrier": {"bar": "missed, with an error in a change of 0.42 eV, against a bar of 0.40 and 1.50 for predicting no change, once two partly finished cases are counted", "least_change_taken_as_resolved": "0.45 eV"}}, "failed": {"a barrier's change between two contacts on one III–V crystal": "an error in a change of 0.22 eV, against a bar of 0.40 and 0.17 for predicting no change", "a barrier's change between two nitrides or other such compounds on Si or Ge": "an error in a change of 0.36 eV, against a bar of 0.40 and 0.26 for predicting no change"}}, "notes": ["every interface is clean and at 0 K; the search lets the outer 3 to 4 Å of each crystal mix, which for a reactive metal can take up most or all of the contact, as that may be only 11 Å thick", "the search is short and can miss the lowest arrangement, and the barriers have no image lowering or band bending", "the k-mesh is shifted to leave out the zone's centre, so states at a band's very edge aren't sampled; a negative barrier means that the Fermi level lies in the band, and its size is rough", "VASP supplied the band edges' small steps from the k-mesh to the true extrema, and the spin–orbit shift"], "caution": "Some of these results are doubtful; see the notes after them.", "electron_barrier_eV": 1.33, "hole_barrier_eV": 0.9, "hse06_band_gap_eV": 2.23, "interface_energy_J_per_m2": 0.82, "interface_energy_with_no_reservoir_J_per_m2": 1.33, "values_are": "means over the cells", "cells_without_a_result": 0, "barrier_standard_error_eV": 0.1, "barrier_standard_error_is": "from these cells' scatter", "chemical_potentials_against_the_elements_eV": {"Ga": -0.53, "P": -0.53, "Pt": -0.58, "Si": -1.16}, "cells": [{"contact_face": "(110)", "contact_strains_percent": [-2.3, -3.0], "area_angstrom2": 63.0, "formula": "Ga45P44Pt40Si16", "electron_barrier_eV": 1.17, "hole_barrier_eV": 1.06, "interface_energy_J_per_m2": 0.84, "rough_electron_barriers_at_the_semiconductors_upper_and_lower_faces_from_the_field_in_its_middle_eV": [1.23, 1.12], "k_mesh": [6, 2, 1], "largest_force_eV_per_angstrom": 0.069, "relaxation_settled": true, "thickest_mixed_layer_angstrom": 0.2, "contact_atoms": 56, "contact_atoms_over_3.6_angstrom_from_the_semiconductors": 38, "structure_from_the_learned_potential": {"lattice_angstrom": [[0.0, 5.45, 0.0], [-11.561, 0.0, 0.0], [-4.166, -2.158, 42.418]], "species": ["Pt", "Pt", "Pt", "Pt", "Pt", "Pt", "Pt", "Pt", "Si", "Si", "Si", "Si", "Pt", "Pt", "Pt", "Pt", "Pt", "Pt", "Pt", "P", "Pt", "Ga", "P", "Ga", "Ga", "Ga", "Ga", "P", "P", "Ga", "P", "P", "P", "Ga", "P", "Ga", "Ga", "Ga", "Ga", "Ga", "P", "P", "P", "Ga", "P", "Ga", "P", "Ga", "P", "Ga", "P", "Ga", "P", "Ga", "P", "Ga", "P", "Ga", "P", "Ga", "P", "Ga", "P", "Ga", "P", "Ga", "P", "Ga", "P", "Ga", "P", "Ga", "P", "Ga", "P", "Ga", "P", "Ga", "P", "Ga", "P", "Ga", "P", "Ga", "P", "P", "P", "P", "Ga", "Ga", "Ga", "Ga", "Ga", "Ga", "P", "P", "P", "P", "Ga", "Ga", "P", "P", "Ga", "P", "P", "Ga", "Ga", "Ga", "P", "Pt", "Pt", "Pt", "Pt", "Pt", "Pt", "Pt", "Pt", "Si", "Si", "Si", "Si", "Pt", "Pt", "Pt", "Pt", "Pt", "Pt", "Pt", "Pt", "Si", "Si", "Si", "Si", "Pt", "Pt", "Pt", "Pt", "Pt", "Pt", "Pt", "Pt", "Si", "Si", "Si", "Si"], "cartesian_positions_angstrom": [[-10.778, 3.635, -18.23], [-10.776, 0.914, -18.211], [-7.863, 3.638, -18.203], [-7.854, 0.93, -18.178], [-5.009, 3.641, -18.169], [-2.115, 0.901, -18.146], [-2.12, 3.627, -18.153], [-5.004, 0.923, -18.122], [-9.288, 5.011, -16.77], [-3.569, 5.023, -16.72], [-0.692, 2.264, -16.7], [-6.382, 2.264, -16.628], [-10.733, 3.573, -15.398], [-5.205, 3.986, -15.326], [-10.719, 0.864, -15.308], [-7.931, 3.663, -15.266], [-2.016, 0.778, -15.243], [-7.87, 0.965, -15.235], [-2.301, 3.515, -15.165], [-9.405, 2.259, -13.996], [-5.352, 1.593, -13.851], [-0.481, 4.869, -13.758], [-3.032, 1.987, -13.551], [-3.853, 5.009, -13.488], [-6.802, 5.05, -13.475], [-9.585, 2.808, -11.688], [-5.692, 2.61, -11.599], [-0.093, 4.027, -11.6], [-7.583, 4.067, -11.503], [-2.054, 2.694, -11.452], [-3.867, 4.137, -11.344], [-9.62, 1.356, -9.772], [-5.77, 1.377, -9.588], [0.002, 5.435, -9.681], [-1.918, 1.331, -9.58], [-7.663, 5.456, -9.621], [-3.87, 5.495, -9.479], [-9.629, 2.7, -7.775], [-1.9, 2.74, -7.682], [-5.794, 2.752, -7.681], [-11.534, 4.09, -7.736], [-7.727, 4.094, -7.703], [-3.844, 4.07, -7.636], [0.017, -0.004, -5.785], [-1.91, 1.358, -5.777], [-7.718, 0.002, -5.772], [-9.635, 1.372, -5.811], [-3.85, 0.018, -5.751], [-5.789, 1.36, -5.779], [-9.634, 2.725, -3.854], [0.0, 4.088, -3.854], [-5.781, 2.725, -3.854], [-7.708, 4.088, -3.854], [-1.927, 2.725, -3.854], [-3.854, 4.088, -3.854], [-7.708, 0.0, -1.927], [-9.634, 1.362, -1.927], [-3.854, 0.0, -1.927], [-5.781, 1.362, -1.927], [0.0, 0.0, -1.927], [-1.927, 1.362, -1.927], [-5.781, 2.725, 0.0], [-7.708, 4.088, 0.0], [-1.927, 2.725, 0.0], [-3.854, 4.088, 0.0], [-9.634, 2.725, 0.0], [0.0, 4.088, 0.0], [-3.854, 0.0, 1.927], [-5.781, 1.362, 1.927], [0.0, 0.0, 1.927], [-1.927, 1.362, 1.927], [-7.708, 0.0, 1.927], [-9.634, 1.362, 1.927], [-1.927, 2.725, 3.854], [-3.854, 4.088, 3.854], [-9.634, 2.725, 3.854], [0.0, 4.088, 3.854], [-5.781, 2.725, 3.854], [-7.708, 4.088, 3.854], [-0.018, -0.005, 5.782], [-1.93, 1.37, 5.817], [-7.71, 0.012, 5.76], [-9.65, 1.354, 5.769], [-3.841, -0.005, 5.782], [-5.772, 1.354, 5.769], [-7.714, 4.07, 7.653], [-3.838, 4.083, 7.717], [-0.027, 4.083, 7.718], [-9.653, 2.732, 7.675], [-5.773, 2.733, 7.674], [-1.932, 2.7, 7.788], [-7.715, 5.45, 9.547], [-3.847, 5.45, 9.638], [-0.024, 5.45, 9.64], [-5.775, 1.328, 9.563], [-9.657, 1.327, 9.564], [-1.936, 1.383, 9.801], [-7.717, 4.006, 11.378], [-9.631, 2.701, 11.45], [-5.804, 2.698, 11.452], [-11.532, 4.089, 11.56], [-3.905, 4.089, 11.558], [-1.939, 2.822, 11.776], [-9.432, 1.321, 13.342], [-5.998, 1.318, 13.345], [-7.717, 5.1, 13.41], [-11.07, 5.189, 13.588], [-4.356, 5.188, 13.591], [-1.937, 2.617, 14.226], [-0.432, 1.335, 15.456], [-3.441, 1.336, 15.465], [-6.293, 4.282, 15.469], [-9.144, 4.282, 15.466], [-3.357, 4.065, 15.506], [-0.517, 4.067, 15.5], [-9.142, 1.576, 15.622], [-6.29, 1.578, 15.626], [-1.936, 5.55, 16.918], [-7.715, 5.549, 16.948], [-10.601, 2.877, 16.95], [-4.833, 2.878, 16.96], [-0.491, 1.475, 18.396], [-3.385, 1.472, 18.408], [-0.496, 4.202, 18.421], [-3.378, 4.202, 18.428], [-9.158, 1.487, 18.426], [-6.276, 1.486, 18.43], [-6.274, 4.21, 18.449], [-9.161, 4.21, 18.431], [-7.714, 2.845, 19.883], [-10.605, 5.577, 19.863], [-1.934, 2.829, 19.86], [-4.832, 5.572, 19.878], [-6.278, 1.476, 21.338], [-9.162, 4.207, 21.324], [-0.484, 1.483, 21.317], [-3.38, 4.202, 21.319], [-6.28, 4.205, 21.364], [-9.162, 1.48, 21.336], [-0.486, 4.206, 21.322], [-3.38, 1.478, 21.321], [-7.737, 5.558, 22.812], [-10.592, 2.862, 22.786], [-1.922, 5.568, 22.777], [-4.836, 2.838, 22.788]]}, "structure_relaxed_in_r2scan": {"lattice_angstrom": [[0.0, 5.45, 0.0], [-11.561, 0.0, 0.0], [-4.166, -2.152, 42.353]], "species": ["Pt", "Pt", "Pt", "Pt", "Pt", "Pt", "Pt", "Pt", "Si", "Si", "Si", "Si", "Pt", "Pt", "Pt", "Pt", "Pt", "Pt", "Pt", "P", "Pt", "Ga", "P", "Ga", "Ga", "Ga", "Ga", "P", "P", "Ga", "P", "P", "P", "Ga", "P", "Ga", "Ga", "Ga", "Ga", "Ga", "P", "P", "P", "Ga", "P", "Ga", "P", "Ga", "P", "Ga", "P", "Ga", "P", "Ga", "P", "Ga", "P", "Ga", "P", "Ga", "P", "Ga", "P", "Ga", "P", "Ga", "P", "Ga", "P", "Ga", "P", "Ga", "P", "Ga", "P", "Ga", "P", "Ga", "P", "Ga", "P", "Ga", "P", "Ga", "P", "P", "P", "P", "Ga", "Ga", "Ga", "Ga", "Ga", "Ga", "P", "P", "P", "P", "Ga", "Ga", "P", "P", "Ga", "P", "P", "Ga", "Ga", "Ga", "P", "Pt", "Pt", "Pt", "Pt", "Pt", "Pt", "Pt", "Pt", "Si", "Si", "Si", "Si", "Pt", "Pt", "Pt", "Pt", "Pt", "Pt", "Pt", "Pt", "Si", "Si", "Si", "Si", "Pt", "Pt", "Pt", "Pt", "Pt", "Pt", "Pt", "Pt", "Si", "Si", "Si", "Si"], "cartesian_positions_angstrom": [[-10.777, 3.621, -18.215], [-10.783, 0.901, -18.2], [-7.864, 3.624, -18.192], [-7.862, 0.92, -18.169], [-5.012, 3.628, -18.176], [-2.117, 0.893, -18.145], [-2.122, 3.621, -18.144], [-5.008, 0.91, -18.122], [-9.291, 5.0, -16.766], [-3.584, 5.017, -16.713], [-0.692, 2.239, -16.686], [-6.366, 2.258, -16.634], [-10.736, 3.557, -15.392], [-5.214, 3.977, -15.332], [-10.721, 0.852, -15.315], [-7.941, 3.656, -15.283], [-2.047, 0.758, -15.248], [-7.863, 0.97, -15.268], [-2.28, 3.49, -15.215], [-9.396, 2.234, -14.004], [-5.345, 1.61, -13.846], [-0.487, 4.854, -13.774], [-3.028, 1.994, -13.558], [-3.854, 5.017, -13.517], [-6.813, 5.065, -13.498], [-9.582, 2.818, -11.689], [-5.693, 2.609, -11.603], [-0.094, 4.035, -11.608], [-7.58, 4.076, -11.52], [-2.052, 2.697, -11.468], [-3.869, 4.138, -11.362], [-9.62, 1.368, -9.77], [-5.773, 1.383, -9.59], [0.0, 5.445, -9.69], [-1.922, 1.339, -9.583], [-7.668, 5.462, -9.631], [-3.871, 5.498, -9.499], [-9.632, 2.702, -7.778], [-1.901, 2.742, -7.69], [-5.795, 2.756, -7.686], [-11.536, 4.098, -7.74], [-7.727, 4.099, -7.709], [-3.846, 4.077, -7.647], [0.018, -0.005, -5.79], [-1.91, 1.361, -5.776], [-7.72, 0.001, -5.778], [-9.634, 1.375, -5.808], [-3.85, 0.016, -5.758], [-5.789, 1.362, -5.778], [-9.634, 2.725, -3.854], [0.0, 4.088, -3.854], [-5.781, 2.725, -3.854], [-7.708, 4.088, -3.854], [-1.927, 2.725, -3.854], [-3.854, 4.088, -3.854], [-7.708, 0.0, -1.927], [-9.634, 1.362, -1.927], [-3.854, 0.0, -1.927], [-5.781, 1.362, -1.927], [0.0, 0.0, -1.927], [-1.927, 1.362, -1.927], [-5.781, 2.725, 0.0], [-7.708, 4.088, 0.0], [-1.927, 2.725, 0.0], [-3.854, 4.088, 0.0], [-9.634, 2.725, 0.0], [0.0, 4.088, 0.0], [-3.854, 0.0, 1.927], [-5.781, 1.362, 1.927], [0.0, 0.0, 1.927], [-1.927, 1.362, 1.927], [-7.708, 0.0, 1.927], [-9.634, 1.362, 1.927], [-1.927, 2.725, 3.854], [-3.854, 4.088, 3.854], [-9.634, 2.725, 3.854], [0.0, 4.088, 3.854], [-5.781, 2.725, 3.854], [-7.708, 4.088, 3.854], [-0.019, -0.004, 5.789], [-1.93, 1.377, 5.818], [-7.71, 0.011, 5.768], [-9.649, 1.36, 5.772], [-3.841, -0.004, 5.79], [-5.772, 1.36, 5.773], [-7.712, 4.082, 7.67], [-3.841, 4.094, 7.728], [-0.024, 4.094, 7.726], [-9.652, 2.739, 7.687], [-5.773, 2.738, 7.688], [-1.932, 2.711, 7.796], [-7.714, 5.471, 9.569], [-3.847, 5.464, 9.657], [-0.022, 5.465, 9.652], [-5.775, 1.348, 9.584], [-9.654, 1.346, 9.581], [-1.935, 1.397, 9.806], [-7.718, 4.03, 11.397], [-9.632, 2.723, 11.47], [-5.801, 2.726, 11.475], [-11.538, 4.106, 11.57], [-3.895, 4.11, 11.58], [-1.937, 2.833, 11.784], [-9.44, 1.335, 13.338], [-6.001, 1.332, 13.335], [-7.718, 5.148, 13.431], [-11.075, 5.214, 13.597], [-4.354, 5.228, 13.607], [-1.939, 2.578, 14.25], [-0.411, 1.328, 15.47], [-3.456, 1.33, 15.485], [-6.293, 4.267, 15.474], [-9.137, 4.269, 15.466], [-3.361, 4.058, 15.516], [-0.517, 4.058, 15.505], [-9.136, 1.574, 15.638], [-6.285, 1.571, 15.64], [-1.933, 5.558, 16.892], [-7.713, 5.537, 16.939], [-10.608, 2.858, 16.942], [-4.828, 2.857, 16.959], [-0.484, 1.463, 18.396], [-3.386, 1.46, 18.411], [-0.502, 4.191, 18.42], [-3.369, 4.19, 18.428], [-9.155, 1.473, 18.432], [-6.278, 1.469, 18.44], [-6.27, 4.195, 18.439], [-9.163, 4.195, 18.41], [-7.717, 2.838, 19.862], [-10.607, 5.554, 19.843], [-1.932, 2.814, 19.843], [-4.829, 5.555, 19.862], [-6.276, 1.466, 21.313], [-9.162, 4.197, 21.29], [-0.483, 1.475, 21.287], [-3.38, 4.193, 21.293], [-6.276, 4.197, 21.334], [-9.166, 1.47, 21.298], [-0.492, 4.2, 21.299], [-3.378, 1.47, 21.293], [-7.738, 5.55, 22.766], [-10.599, 2.851, 22.742], [-1.923, 5.562, 22.737], [-4.836, 2.827, 22.751]]}}, {"contact_face": "(001)", "contact_strains_percent": [3.7, -2.3], "area_angstrom2": 63.0, "formula": "Ga42P42Pt39Si16", "electron_barrier_eV": 1.2, "hole_barrier_eV": 1.04, "interface_energy_J_per_m2": 0.97, "k_mesh": [6, 2, 1], "largest_force_eV_per_angstrom": 0.112, "relaxation_settled": true, "thickest_mixed_layer_angstrom": 0.0, "contact_atoms": 55, "contact_atoms_over_3.6_angstrom_from_the_semiconductors": 36, "structure_from_the_learned_potential": {"lattice_angstrom": [[0.0, 5.45, 0.0], [-11.561, 0.0, 0.0], [4.663, -1.42, 40.481]], "species": ["Pt", "Pt", "Pt", "Pt", "Pt", "Pt", "Pt", "Pt", "Si", "Si", "Si", "Si", "Pt", "Pt", "Pt", "Pt", "Pt", "Pt", "Pt", "Pt", "P", "Ga", "Ga", "Ga", "P", "P", "Ga", "P", "P", "Ga", "Ga", "P", "P", "P", "P", "Ga", "Ga", "Ga", "Ga", "Ga", "Ga", "P", "P", "P", "Ga", "P", "Ga", "P", "Ga", "P", "Ga", "P", "Ga", "P", "Ga", "P", "Ga", "P", "Ga", "P", "Ga", "P", "Ga", "P", "Ga", "P", "Ga", "P", "Ga", "P", "Ga", "P", "Ga", "P", "Ga", "P", "Ga", "P", "Ga", "P", "Ga", "P", "Ga", "P", "Ga", "P", "P", "P", "P", "Ga", "Ga", "Ga", "Ga", "Ga", "Ga", "P", "P", "P", "P", "P", "P", "Ga", "Ga", "Ga", "Pt", "Pt", "Pt", "Pt", "Pt", "Pt", "Pt", "Si", "Si", "Si", "Si", "Pt", "Pt", "Pt", "Pt", "Pt", "Pt", "Pt", "Pt", "Si", "Si", "Si", "Si", "Pt", "Pt", "Pt", "Pt", "Pt", "Pt", "Pt", "Pt", "Si", "Si", "Si", "Si"], "cartesian_positions_angstrom": [[-5.285, 4.225, -18.461], [-2.396, 4.223, -18.433], [-5.283, 1.5, -18.434], [-2.397, 1.5, -18.419], [-11.06, 4.216, -18.424], [-8.182, 4.218, -18.436], [-8.177, 1.489, -18.41], [-11.068, 1.489, -18.387], [-6.724, 2.896, -16.964], [-0.954, 2.894, -16.946], [-3.844, 5.559, -16.952], [-9.618, 5.566, -16.917], [-2.417, 1.59, -15.625], [-5.269, 1.587, -15.636], [-8.195, 4.086, -15.505], [-11.037, 4.083, -15.498], [-5.264, 4.29, -15.474], [-2.416, 4.295, -15.465], [-11.124, 1.352, -15.45], [-8.115, 1.355, -15.463], [-9.616, 2.636, -14.227], [-7.197, 5.206, -13.585], [-0.486, 5.201, -13.585], [-3.844, 5.132, -13.415], [-2.118, 1.344, -13.344], [-5.564, 1.346, -13.351], [-9.623, 2.839, -11.774], [-7.655, 4.106, -11.559], [-0.03, 4.105, -11.557], [-1.932, 2.718, -11.451], [-5.753, 2.717, -11.454], [-3.843, 4.029, -11.385], [-9.625, 1.396, -9.804], [-1.904, 1.341, -9.566], [-5.786, 1.342, -9.568], [-7.713, 5.464, -9.638], [-11.537, 5.464, -9.637], [-3.845, 5.464, -9.549], [-9.627, 2.711, -7.786], [-1.908, 2.743, -7.673], [-5.786, 2.744, -7.674], [-7.722, 4.093, -7.718], [-11.534, 4.091, -7.717], [-3.847, 4.082, -7.655], [0.021, -0.002, -5.78], [-1.91, 1.358, -5.769], [-7.721, -0.001, -5.78], [-9.631, 1.376, -5.82], [-3.85, 0.016, -5.757], [-5.79, 1.359, -5.77], [-9.634, 2.725, -3.854], [0.0, 4.088, -3.854], [-5.781, 2.725, -3.854], [-7.708, 4.088, -3.854], [-1.927, 2.725, -3.854], [-3.854, 4.088, -3.854], [-7.708, 0.0, -1.927], [-9.634, 1.362, -1.927], [-3.854, 0.0, -1.927], [-5.781, 1.362, -1.927], [0.0, 0.0, -1.927], [-1.927, 1.362, -1.927], [-5.781, 2.725, 0.0], [-7.708, 4.088, 0.0], [-1.927, 2.725, 0.0], [-3.854, 4.088, 0.0], [-9.634, 2.725, 0.0], [0.0, 4.088, 0.0], [-3.854, 0.0, 1.927], [-5.781, 1.362, 1.927], [0.0, 0.0, 1.927], [-1.927, 1.362, 1.927], [-7.708, 0.0, 1.927], [-9.634, 1.362, 1.927], [-1.927, 2.725, 3.854], [-3.854, 4.088, 3.854], [-9.634, 2.725, 3.854], [0.0, 4.088, 3.854], [-5.781, 2.725, 3.854], [-7.708, 4.088, 3.854], [-0.015, -0.006, 5.788], [-1.927, 1.365, 5.8], [-7.71, 0.015, 5.749], [-9.646, 1.355, 5.767], [-3.844, -0.001, 5.774], [-5.778, 1.357, 5.786], [-7.719, 4.103, 7.656], [-3.854, 4.036, 7.679], [-0.006, 4.082, 7.731], [-9.649, 2.76, 7.651], [-5.801, 2.75, 7.693], [-1.913, 2.69, 7.763], [-7.765, 5.57, 9.474], [-3.937, 5.368, 9.581], [-11.444, 5.378, 9.703], [-9.653, 1.484, 9.596], [-5.792, 1.395, 9.625], [-1.927, 1.174, 9.64], [-7.979, 4.564, 11.566], [-4.429, 4.276, 11.673], [-10.97, 4.342, 11.857], [-9.216, 2.49, 11.752], [-2.0, 1.624, 11.904], [-5.784, 2.1, 11.908], [-6.216, 5.1, 12.945], [-9.44, 5.732, 13.031], [-3.603, 2.843, 13.34], [-0.503, 2.918, 13.399], [-0.653, 5.611, 13.425], [-3.499, 5.566, 13.397], [-7.426, 2.096, 13.771], [-7.883, 4.238, 14.673], [-2.06, 4.182, 14.803], [-5.069, 1.443, 14.731], [-10.727, 1.464, 14.805], [-9.282, 5.513, 16.174], [-9.262, 2.794, 16.16], [-3.537, 2.808, 16.204], [-6.42, 5.502, 16.183], [-0.614, 2.815, 16.258], [-3.541, 5.542, 16.259], [-0.619, 5.538, 16.307], [-6.402, 2.786, 16.291], [-7.855, 1.418, 17.685], [-4.975, 4.168, 17.686], [-2.084, 1.454, 17.692], [-10.691, 4.152, 17.674], [-6.408, 5.523, 19.16], [-3.522, 2.801, 19.135], [-0.618, 5.526, 19.158], [-9.28, 2.795, 19.139], [-6.412, 2.797, 19.163], [-3.525, 5.526, 19.145], [-0.614, 2.804, 19.128], [-9.288, 5.521, 19.152], [-10.733, 1.44, 20.596], [-7.848, 4.171, 20.618], [-4.961, 1.423, 20.616], [-2.07, 4.171, 20.596]]}, "structure_relaxed_in_r2scan": {"lattice_angstrom": [[0.0, 5.45, 0.0], [-11.561, 0.0, 0.0], [4.668, -1.404, 40.419]], "species": ["Pt", "Pt", "Pt", "Pt", "Pt", "Pt", "Pt", "Pt", "Si", "Si", "Si", "Si", "Pt", "Pt", "Pt", "Pt", "Pt", "Pt", "Pt", "Pt", "P", "Ga", "Ga", "Ga", "P", "P", "Ga", "P", "P", "Ga", "Ga", "P", "P", "P", "P", "Ga", "Ga", "Ga", "Ga", "Ga", "Ga", "P", "P", "P", "Ga", "P", "Ga", "P", "Ga", "P", "Ga", "P", "Ga", "P", "Ga", "P", "Ga", "P", "Ga", "P", "Ga", "P", "Ga", "P", "Ga", "P", "Ga", "P", "Ga", "P", "Ga", "P", "Ga", "P", "Ga", "P", "Ga", "P", "Ga", "P", "Ga", "P", "Ga", "P", "Ga", "P", "P", "P", "P", "Ga", "Ga", "Ga", "Ga", "Ga", "Ga", "P", "P", "P", "P", "P", "P", "Ga", "Ga", "Ga", "Pt", "Pt", "Pt", "Pt", "Pt", "Pt", "Pt", "Si", "Si", "Si", "Si", "Pt", "Pt", "Pt", "Pt", "Pt", "Pt", "Pt", "Pt", "Si", "Si", "Si", "Si", "Pt", "Pt", "Pt", "Pt", "Pt", "Pt", "Pt", "Pt", "Si", "Si", "Si", "Si"], "cartesian_positions_angstrom": [[-5.292, 4.208, -18.425], [-2.394, 4.204, -18.403], [-5.283, 1.482, -18.423], [-2.401, 1.481, -18.416], [-11.057, 4.198, -18.412], [-8.195, 4.2, -18.43], [-8.178, 1.47, -18.414], [-11.076, 1.471, -18.384], [-6.737, 2.864, -16.955], [-0.949, 2.864, -16.936], [-3.844, 5.553, -16.931], [-9.63, 5.57, -16.888], [-2.421, 1.589, -15.619], [-5.271, 1.586, -15.633], [-8.203, 4.071, -15.513], [-11.043, 4.069, -15.499], [-5.267, 4.28, -15.474], [-2.425, 4.283, -15.459], [-11.147, 1.339, -15.459], [-8.104, 1.341, -15.487], [-9.616, 2.583, -14.243], [-7.217, 5.246, -13.601], [-0.48, 5.235, -13.59], [-3.841, 5.152, -13.422], [-2.125, 1.341, -13.321], [-5.557, 1.338, -13.332], [-9.622, 2.841, -11.778], [-7.664, 4.117, -11.576], [-0.023, 4.111, -11.569], [-1.932, 2.733, -11.461], [-5.758, 2.73, -11.47], [-3.846, 4.038, -11.389], [-9.626, 1.402, -9.804], [-1.906, 1.351, -9.576], [-5.788, 1.354, -9.579], [-7.714, 5.47, -9.652], [-11.538, 5.47, -9.65], [-3.848, 5.479, -9.563], [-9.628, 2.715, -7.793], [-1.909, 2.743, -7.683], [-5.788, 2.743, -7.684], [-7.721, 4.098, -7.726], [-11.537, 4.097, -7.724], [-3.849, 4.087, -7.667], [0.019, -0.002, -5.787], [-1.912, 1.361, -5.771], [-7.721, -0.002, -5.787], [-9.631, 1.378, -5.818], [-3.851, 0.014, -5.766], [-5.79, 1.362, -5.772], [-9.634, 2.725, -3.854], [0.0, 4.088, -3.854], [-5.781, 2.725, -3.854], [-7.708, 4.088, -3.854], [-1.927, 2.725, -3.854], [-3.854, 4.088, -3.854], [-7.708, 0.0, -1.927], [-9.634, 1.362, -1.927], [-3.854, 0.0, -1.927], [-5.781, 1.362, -1.927], [0.0, 0.0, -1.927], [-1.927, 1.362, -1.927], [-5.781, 2.725, 0.0], [-7.708, 4.088, 0.0], [-1.927, 2.725, 0.0], [-3.854, 4.088, 0.0], [-9.634, 2.725, 0.0], [0.0, 4.088, 0.0], [-3.854, 0.0, 1.927], [-5.781, 1.362, 1.927], [0.0, 0.0, 1.927], [-1.927, 1.362, 1.927], [-7.708, 0.0, 1.927], [-9.634, 1.362, 1.927], [-1.927, 2.725, 3.854], [-3.854, 4.088, 3.854], [-9.634, 2.725, 3.854], [0.0, 4.088, 3.854], [-5.781, 2.725, 3.854], [-7.708, 4.088, 3.854], [-0.016, -0.004, 5.797], [-1.926, 1.374, 5.803], [-7.708, 0.013, 5.759], [-9.644, 1.358, 5.772], [-3.844, 0.001, 5.783], [-5.778, 1.362, 5.792], [-7.713, 4.101, 7.665], [-3.848, 4.049, 7.692], [-0.002, 4.095, 7.743], [-9.651, 2.758, 7.669], [-5.79, 2.751, 7.709], [-1.906, 2.697, 7.774], [-7.746, 5.575, 9.477], [-3.933, 5.387, 9.599], [-11.432, 5.378, 9.74], [-9.634, 1.474, 9.602], [-5.792, 1.413, 9.65], [-1.918, 1.189, 9.652], [-7.94, 4.582, 11.56], [-4.424, 4.283, 11.69], [-10.959, 4.262, 11.87], [-9.148, 2.512, 11.748], [-2.018, 1.624, 11.921], [-5.84, 2.158, 11.95], [-6.173, 5.153, 12.968], [-9.485, 5.701, 13.007], [-3.641, 2.863, 13.362], [-0.537, 2.912, 13.416], [-0.656, 5.602, 13.426], [-3.475, 5.582, 13.425], [-7.521, 2.061, 13.795], [-7.903, 4.22, 14.641], [-2.055, 4.165, 14.815], [-5.07, 1.422, 14.722], [-10.712, 1.464, 14.777], [-9.29, 5.509, 16.174], [-9.268, 2.793, 16.165], [-3.528, 2.798, 16.221], [-6.436, 5.489, 16.135], [-0.6, 2.809, 16.269], [-3.526, 5.538, 16.268], [-0.615, 5.54, 16.303], [-6.397, 2.78, 16.265], [-7.851, 1.415, 17.646], [-4.982, 4.171, 17.653], [-2.074, 1.454, 17.683], [-10.693, 4.152, 17.665], [-6.411, 5.524, 19.108], [-3.528, 2.802, 19.114], [-0.615, 5.522, 19.147], [-9.278, 2.793, 19.123], [-6.407, 2.797, 19.133], [-3.522, 5.523, 19.116], [-0.612, 2.803, 19.12], [-9.284, 5.521, 19.129], [-10.731, 1.443, 20.571], [-7.841, 4.158, 20.578], [-4.969, 1.412, 20.574], [-2.071, 4.16, 20.563]]}}, {"contact_face": "(112)", "contact_strains_percent": [-2.3, -5.5], "area_angstrom2": 42.0, "formula": "Ga30P26Pt28Si14", "electron_barrier_eV": 1.61, "hole_barrier_eV": 0.63, "interface_energy_J_per_m2": 0.51, "k_mesh": [4, 4, 1], "largest_force_eV_per_angstrom": 0.09, "relaxation_settled": true, "thickest_mixed_layer_angstrom": 0.0, "contact_atoms": 42, "contact_atoms_over_3.6_angstrom_from_the_semiconductors": 30, "structure_from_the_learned_potential": {"lattice_angstrom": [[3.854, 5.45, 0.0], [-3.854, 5.45, 0.0], [3.802, -0.021, 42.238]], "species": ["Si", "Si", "Pt", "Pt", "Pt", "Pt", "Si", "Si", "Pt", "Pt", "Pt", "Pt", "Ga", "Ga", "Ga", "Ga", "P", "P", "P", "P", "Ga", "Ga", "Ga", "Ga", "P", "P", "Ga", "P", "Ga", "P", "Ga", "P", "Ga", "P", "Ga", "P", "Ga", "P", "Ga", "P", "Ga", "P", "Ga", "P", "Ga", "P", "Ga", "P", "Ga", "P", "Ga", "P", "Ga", "P", "P", "P", "Ga", "Ga", "Ga", "Ga", "P", "P", "P", "P", "Ga", "Ga", "Ga", "Ga", "Pt", "Pt", "Pt", "Pt", "Si", "Si", "Pt", "Pt", "Pt", "Pt", "Si", "Si", "Pt", "Pt", "Si", "Si", "Pt", "Pt", "Pt", "Pt", "Si", "Si", "Pt", "Pt", "Pt", "Pt", "Si", "Si", "Pt", "Pt"], "cartesian_positions_angstrom": [[-1.893, 5.777, -16.727], [1.961, 5.777, -16.727], [0.033, 9.809, -16.918], [0.033, 4.359, -16.918], [0.035, 1.662, -16.937], [0.035, 7.112, -16.937], [0.021, 8.36, -14.898], [0.021, 2.91, -14.898], [-1.9, 4.412, -14.744], [1.954, 4.412, -14.744], [1.941, 7.131, -14.019], [-1.913, 7.131, -14.019], [0.023, 10.955, -13.309], [0.023, 5.505, -13.309], [1.939, 8.186, -11.713], [-1.915, 8.186, -11.713], [0.013, 9.542, -11.445], [0.013, 4.092, -11.444], [-1.917, 6.83, -9.695], [1.938, 6.83, -9.695], [0.011, 10.926, -9.577], [0.011, 5.476, -9.577], [-1.919, 8.184, -7.751], [1.934, 8.184, -7.751], [0.007, 9.545, -7.672], [0.007, 4.094, -7.673], [0.005, 0.012, -5.769], [-1.923, 6.824, -5.794], [0.004, 5.461, -5.77], [1.931, 6.823, -5.794], [1.927, 2.725, -3.854], [0.0, 9.538, -3.854], [-1.927, 2.725, -3.854], [0.0, 4.088, -3.854], [0.0, 0.0, -1.927], [-1.927, 6.812, -1.927], [0.0, 5.45, -1.927], [1.927, 6.812, -1.927], [-1.927, 8.175, 0.0], [0.0, 9.538, 0.0], [-1.927, 2.725, 0.0], [0.0, 4.088, 0.0], [0.0, 0.0, 1.927], [-1.927, 6.812, 1.927], [0.0, 5.45, 1.927], [1.927, 6.812, 1.927], [1.927, 2.725, 3.854], [0.0, 9.538, 3.854], [-1.927, 2.725, 3.854], [0.0, 4.088, 3.854], [-0.006, 0.007, 5.772], [-1.933, 6.819, 5.791], [-0.005, 5.457, 5.772], [1.921, 6.819, 5.792], [-0.011, 4.087, 7.674], [-0.011, 9.538, 7.674], [-1.938, 8.177, 7.751], [1.916, 8.177, 7.751], [-0.015, 5.466, 9.578], [-0.015, 10.915, 9.579], [-1.943, 6.819, 9.693], [1.911, 6.819, 9.693], [-0.019, 4.076, 11.442], [-0.019, 9.526, 11.443], [-1.946, 8.169, 11.712], [1.908, 8.169, 11.712], [-0.019, 5.488, 13.306], [-0.019, 10.938, 13.306], [1.906, 7.116, 14.02], [-1.948, 7.116, 14.02], [-1.951, 4.398, 14.743], [1.902, 4.398, 14.743], [-0.021, 8.344, 14.897], [-0.021, 2.894, 14.897], [-0.027, 7.093, 16.936], [-0.027, 1.643, 16.936], [-0.026, 9.79, 16.92], [-0.026, 4.34, 16.92], [-1.954, 5.757, 16.733], [1.9, 5.757, 16.733], [1.902, 4.398, 19.0], [-1.952, 4.398, 19.0], [-0.025, 8.456, 19.003], [-0.025, 3.006, 19.003], [1.902, 7.072, 19.038], [-1.952, 7.072, 19.038], [-0.021, 7.113, 21.118], [-0.021, 1.663, 21.118], [1.905, 5.727, 21.12], [-1.948, 5.727, 21.12], [-0.021, 9.796, 21.12], [-0.021, 4.346, 21.12], [1.908, 4.396, 23.24], [-1.946, 4.396, 23.24], [-0.018, 8.454, 23.233], [-0.018, 3.004, 23.233], [1.909, 7.07, 23.201], [-1.944, 7.07, 23.201]]}, "structure_relaxed_in_r2scan": {"lattice_angstrom": [[3.854, 5.45, 0.0], [-3.854, 5.45, 0.0], [3.789, -0.056, 42.284]], "species": ["Si", "Si", "Pt", "Pt", "Pt", "Pt", "Si", "Si", "Pt", "Pt", "Pt", "Pt", "Ga", "Ga", "Ga", "Ga", "P", "P", "P", "P", "Ga", "Ga", "Ga", "Ga", "P", "P", "Ga", "P", "Ga", "P", "Ga", "P", "Ga", "P", "Ga", "P", "Ga", "P", "Ga", "P", "Ga", "P", "Ga", "P", "Ga", "P", "Ga", "P", "Ga", "P", "Ga", "P", "Ga", "P", "P", "P", "Ga", "Ga", "Ga", "Ga", "P", "P", "P", "P", "Ga", "Ga", "Ga", "Ga", "Pt", "Pt", "Pt", "Pt", "Si", "Si", "Pt", "Pt", "Pt", "Pt", "Si", "Si", "Pt", "Pt", "Si", "Si", "Pt", "Pt", "Pt", "Pt", "Si", "Si", "Pt", "Pt", "Pt", "Pt", "Si", "Si", "Pt", "Pt"], "cartesian_positions_angstrom": [[-1.888, 5.803, -16.694], [1.965, 5.803, -16.694], [0.036, 9.827, -16.925], [0.036, 4.377, -16.925], [0.039, 1.673, -16.985], [0.039, 7.123, -16.985], [0.021, 8.286, -14.905], [0.021, 2.836, -14.905], [-1.899, 4.382, -14.787], [1.955, 4.382, -14.787], [1.942, 7.113, -13.965], [-1.911, 7.113, -13.965], [0.022, 10.92, -13.332], [0.022, 5.47, -13.332], [1.942, 8.186, -11.678], [-1.912, 8.186, -11.678], [0.016, 9.546, -11.443], [0.016, 4.096, -11.443], [-1.914, 6.832, -9.683], [1.939, 6.832, -9.683], [0.012, 10.928, -9.565], [0.012, 5.478, -9.565], [-1.918, 8.189, -7.738], [1.936, 8.189, -7.738], [0.009, 9.551, -7.677], [0.008, 4.102, -7.677], [0.004, 0.01, -5.763], [-1.922, 6.827, -5.797], [0.005, 5.46, -5.762], [1.931, 6.827, -5.797], [1.927, 2.725, -3.854], [0.0, 9.538, -3.854], [-1.927, 2.725, -3.854], [0.0, 4.088, -3.854], [0.0, 0.0, -1.927], [-1.927, 6.812, -1.927], [0.0, 5.45, -1.927], [1.927, 6.812, -1.927], [-1.927, 8.175, 0.0], [0.0, 9.538, 0.0], [-1.927, 2.725, 0.0], [0.0, 4.088, 0.0], [0.0, 0.0, 1.927], [-1.927, 6.812, 1.927], [0.0, 5.45, 1.927], [1.927, 6.812, 1.927], [1.927, 2.725, 3.854], [0.0, 9.538, 3.854], [-1.927, 2.725, 3.854], [0.0, 4.088, 3.854], [-0.004, 0.007, 5.762], [-1.931, 6.824, 5.794], [-0.004, 5.457, 5.762], [1.923, 6.823, 5.794], [-0.007, 4.093, 7.673], [-0.007, 9.542, 7.673], [-1.934, 8.182, 7.736], [1.92, 8.181, 7.736], [-0.009, 5.467, 9.561], [-0.009, 10.917, 9.56], [-1.936, 6.819, 9.677], [1.918, 6.82, 9.677], [-0.012, 4.078, 11.434], [-0.012, 9.529, 11.433], [-1.938, 8.169, 11.672], [1.915, 8.169, 11.672], [-0.014, 5.451, 13.323], [-0.014, 10.901, 13.322], [1.914, 7.092, 13.956], [-1.94, 7.092, 13.956], [-1.941, 4.36, 14.777], [1.912, 4.36, 14.777], [-0.014, 8.264, 14.891], [-0.014, 2.814, 14.891], [-0.016, 7.09, 16.967], [-0.016, 1.64, 16.967], [-0.016, 9.794, 16.915], [-0.016, 4.344, 16.915], [-1.943, 5.768, 16.693], [1.91, 5.768, 16.693], [1.91, 4.42, 18.983], [-1.943, 4.42, 18.983], [-0.017, 8.469, 19.019], [-0.017, 3.019, 19.019], [1.91, 7.088, 19.062], [-1.944, 7.088, 19.062], [-0.02, 7.123, 21.133], [-0.02, 1.673, 21.133], [1.907, 5.739, 21.134], [-1.947, 5.739, 21.134], [-0.02, 9.81, 21.135], [-0.02, 4.36, 21.135], [1.903, 4.414, 23.287], [-1.951, 4.414, 23.287], [-0.023, 8.462, 23.25], [-0.023, 3.012, 23.25], [1.904, 7.082, 23.204], [-1.95, 7.082, 23.204]]}}, {"contact_face": "(110)", "contact_strains_percent": [4.7, 0.6], "area_angstrom2": 105.0, "formula": "Ga69P70Pt58Si24", "electron_barrier_eV": 1.35, "hole_barrier_eV": 0.88, "interface_energy_J_per_m2": 0.94, "rough_electron_barriers_at_the_semiconductors_upper_and_lower_faces_from_the_field_in_its_middle_eV": [1.27, 1.44], "k_mesh": [4, 2, 1], "largest_force_eV_per_angstrom": 0.114, "relaxation_settled": true, "thickest_mixed_layer_angstrom": 0.3, "contact_atoms": 82, "contact_atoms_over_3.6_angstrom_from_the_semiconductors": 49, "structure_from_the_learned_potential": {"lattice_angstrom": [[-7.707, 5.45, 0.0], [-3.854, -10.9, 0.0], [1.985, 1.545, 39.386]], "species": ["Pt", "Pt", "Pt", "Pt", "Pt", "Pt", "Pt", "Pt", "Pt", "Pt", "Pt", "Pt", "Si", "Si", "Si", "Si", "Si", "Si", "Pt", "Pt", "Pt", "Pt", "Pt", "Pt", "Pt", "Pt", "Pt", "Pt", "Ga", "Ga", "Pt", "Ga", "P", "P", "Ga", "P", "P", "P", "P", "P", "P", "P", "P", "Ga", "Ga", "Ga", "Ga", "Ga", "Ga", "Ga", "Ga", "Ga", "Ga", "P", "P", "P", "P", "P", "Ga", "P", "Ga", "P", "Ga", "P", "Ga", "P", "Ga", "P", "Ga", "P", "Ga", "P", "Ga", "P", "Ga", "P", "Ga", "P", "Ga", "P", "Ga", "P", "Ga", "P", "Ga", "P", "Ga", "P", "Ga", "P", "Ga", "P", "Ga", "P", "Ga", "P", "Ga", "P", "Ga", "P", "Ga", "P", "Ga", "P", "Ga", "P", "Ga", "P", "Ga", "P", "Ga", "P", "Ga", "P", "Ga", "P", "Ga", "P", "Ga", "P", "Ga", "P", "Ga", "P", "Ga", "P", "Ga", "P", "P", "P", "P", "P", "P", "Ga", "Ga", "Ga", "Ga", "Ga", "Ga", "Ga", "P", "Ga", "Ga", "Ga", "P", "P", "P", "P", "P", "Ga", "P", "P", "Ga", "P", "Ga", "Ga", "P", "Ga", "Ga", "Ga", "P", "P", "Ga", "Ga", "P", "P", "Ga", "P", "Pt", "Pt", "Pt", "Pt", "Pt", "Pt", "Pt", "Pt", "Pt", "Pt", "Pt", "Si", "Si", "Si", "Si", "Si", "Si", "Pt", "Pt", "Pt", "Pt", "Pt", "Pt", "Pt", "Pt", "Pt", "Pt", "Pt", "Pt", "Si", "Si", "Si", "Si", "Si", "Si", "Pt", "Pt", "Pt", "Pt", "Pt", "Pt", "Pt", "Pt", "Pt", "Pt", "Pt", "Pt", "Si", "Si", "Si", "Si", "Si", "Si"], "cartesian_positions_angstrom": [[-8.853, -2.638, -15.898], [-1.192, 1.07, -15.886], [-7.819, 0.112, -15.933], [-6.858, 2.798, -15.981], [-6.801, -6.35, -15.874], [-3.029, -4.476, -15.893], [-4.007, 1.906, -15.873], [-9.716, -5.404, -15.898], [-2.063, -1.759, -15.868], [-4.938, -0.875, -15.742], [-5.863, -3.581, -15.721], [-4.011, -7.191, -15.674], [-7.809, 4.67, -14.727], [-7.901, -4.449, -14.597], [-9.662, -0.822, -14.504], [-5.918, 1.087, -14.481], [-3.773, -2.746, -14.327], [-6.007, -8.151, -14.307], [-3.724, -5.133, -13.296], [-3.795, 1.001, -13.304], [-4.232, -9.763, -13.246], [-8.337, -2.501, -13.222], [-6.523, -5.726, -13.225], [-7.836, 0.217, -13.214], [-7.118, 2.853, -13.156], [-1.957, -1.469, -13.057], [-5.482, -1.523, -13.025], [-9.427, -5.605, -13.001], [-1.843, -3.777, -12.126], [-5.581, -3.761, -11.988], [-5.974, -8.122, -11.843], [-10.199, -3.124, -11.776], [-7.7, 4.766, -11.825], [-3.712, -0.71, -11.792], [-5.197, 2.321, -11.705], [-4.051, -6.748, -11.598], [-7.32, -1.279, -11.539], [-7.829, -6.541, -11.493], [-1.939, 1.538, -9.754], [-1.924, -4.191, -9.732], [-5.744, -4.098, -9.635], [-9.673, -3.998, -9.604], [-5.733, 1.361, -9.602], [-3.871, -5.549, -9.568], [-0.047, 0.125, -9.558], [-7.657, -0.014, -9.545], [-3.768, 0.07, -9.548], [-7.738, -5.344, -9.511], [-1.913, -2.779, -7.796], [-5.794, -8.167, -7.726], [-5.752, -2.702, -7.739], [-5.768, 2.766, -7.712], [-9.652, -2.695, -7.669], [-7.73, 4.076, -7.743], [-3.808, -1.383, -7.718], [-7.709, -6.786, -7.66], [-7.691, -1.38, -7.649], [-3.867, -6.824, -7.627], [-3.842, -0.004, -5.783], [-5.772, -4.069, -5.791], [-7.702, -5.427, -5.754], [-5.771, 1.371, -5.792], [-0.014, -0.01, -5.79], [-1.917, -4.081, -5.804], [-3.851, -5.428, -5.755], [-5.785, -9.537, -5.791], [-7.696, 0.015, -5.76], [-9.643, -4.097, -5.771], [-5.781, -8.175, -3.854], [-3.854, -1.362, -3.854], [-5.781, -2.725, -3.854], [-7.708, -6.812, -3.854], [-9.634, -2.725, -3.854], [-7.708, 4.088, -3.854], [-1.927, -2.725, -3.854], [-3.854, -6.812, -3.854], [-5.781, 2.725, -3.854], [-7.708, -1.362, -3.854], [-3.854, -5.45, -1.927], [-5.781, -9.538, -1.927], [-3.854, 0.0, -1.927], [-5.781, -4.088, -1.927], [-7.708, 0.0, -1.927], [-9.634, -4.088, -1.927], [-3.854, -10.9, -1.927], [-1.927, -4.088, -1.927], [-7.708, -5.45, -1.927], [-5.781, 1.362, -1.927], [-1.927, -2.725, 0.0], [-3.854, -6.812, 0.0], [-5.781, -8.175, 0.0], [-3.854, -1.362, 0.0], [-5.781, 2.725, 0.0], [-7.708, -1.362, 0.0], [-9.634, -2.725, 0.0], [-7.708, 4.088, 0.0], [-5.781, -2.725, 0.0], [-7.708, -6.812, 0.0], [-3.854, -10.9, 1.927], [-1.927, -4.088, 1.927], [-3.854, -5.45, 1.927], [-5.781, -9.538, 1.927], [-7.708, -5.45, 1.927], [-5.781, 1.362, 1.927], [-7.708, 0.0, 1.927], [-9.634, -4.088, 1.927], [-3.854, 0.0, 1.927], [-5.781, -4.088, 1.927], [-9.634, -2.725, 3.854], [-7.708, 4.088, 3.854], [-1.927, -2.725, 3.854], [-3.854, -6.812, 3.854], [-5.781, -2.725, 3.854], [-7.708, -6.812, 3.854], [-5.781, 2.725, 3.854], [-7.708, -1.362, 3.854], [-5.781, -8.175, 3.854], [-3.854, -1.362, 3.854], [-7.705, -0.006, 5.786], [-9.644, -4.085, 5.788], [-3.861, -10.896, 5.766], [-1.922, -4.091, 5.798], [-3.855, -0.0, 5.76], [-5.791, -4.096, 5.792], [-7.718, -5.45, 5.785], [-5.779, 1.356, 5.772], [-3.851, -5.443, 5.781], [-5.784, -9.535, 5.766], [-3.868, -1.405, 7.646], [-7.71, 4.07, 7.67], [-7.717, -1.371, 7.721], [-3.852, -6.787, 7.723], [-7.712, -6.81, 7.722], [-5.775, -8.147, 7.664], [-5.786, 2.719, 7.69], [-9.64, -2.716, 7.711], [-5.801, -2.748, 7.73], [-1.927, -2.743, 7.745], [-3.873, 0.014, 9.493], [-7.702, 5.443, 9.568], [-1.932, 1.319, 9.513], [-7.737, -0.026, 9.663], [-3.845, -5.43, 9.676], [-7.717, -5.454, 9.672], [-5.816, 1.33, 9.586], [-9.628, -4.104, 9.629], [-5.793, -4.094, 9.708], [-1.925, -4.08, 9.728], [-3.811, -1.34, 11.378], [-5.86, -8.221, 11.385], [-7.679, 4.114, 11.481], [-3.879, -6.926, 11.498], [-5.811, 2.67, 11.509], [-7.751, -6.882, 11.555], [-5.786, -2.608, 11.548], [-9.614, -2.795, 11.579], [-7.754, -1.313, 11.641], [-1.892, -2.677, 11.661], [-3.963, -0.047, 13.266], [-7.808, 5.363, 13.455], [-5.664, -9.338, 13.452], [-5.771, 1.423, 13.504], [-3.862, -6.383, 13.755], [-7.574, -0.117, 13.768], [-9.586, -3.785, 13.787], [-5.68, -3.126, 13.87], [-7.792, -6.62, 13.909], [-1.879, -3.133, 14.042], [-7.533, -4.272, 14.77], [-1.991, -5.239, 15.034], [-3.778, -2.099, 15.04], [-9.864, -5.722, 15.141], [-5.76, -7.576, 15.136], [-4.862, -4.766, 15.316], [-0.967, -1.482, 15.387], [-2.864, 0.641, 15.402], [-2.915, -8.01, 15.396], [-4.992, 2.512, 15.42], [-6.506, -1.647, 15.456], [-8.647, -1.874, 16.521], [-4.881, -0.177, 16.56], [-6.841, 3.303, 16.625], [-6.738, -5.679, 16.628], [-4.83, -9.264, 16.7], [-3.066, -3.881, 16.782], [-8.707, -6.586, 17.8], [-7.82, -3.803, 17.897], [-7.819, 5.207, 17.919], [-8.816, 2.51, 17.948], [-9.649, -0.216, 17.99], [-3.986, -2.01, 18.027], [-5.815, 1.571, 17.971], [-5.832, -7.475, 18.008], [-2.961, 0.681, 18.079], [-10.655, -2.908, 18.046], [-6.797, -1.089, 18.057], [-4.946, -4.751, 18.077], [-3.905, -6.564, 19.411], [-2.016, -1.125, 19.4], [-9.708, -4.764, 19.279], [-5.902, -2.921, 19.415], [-7.761, 0.732, 19.363], [-3.916, 2.529, 19.358], [-5.856, -7.473, 20.744], [-3.943, -2.02, 20.808], [-7.776, 5.242, 20.72], [-7.822, -3.83, 20.719], [-9.707, -0.198, 20.786], [-5.828, 1.601, 20.717], [-4.874, -4.737, 20.787], [-2.958, 0.694, 20.84], [-10.669, -2.944, 20.783], [-6.845, -1.103, 20.79], [-8.761, 2.504, 20.755], [-8.754, -6.55, 20.655], [-4.916, -9.294, 22.154], [-2.965, -3.849, 22.202], [-6.832, 3.421, 22.083], [-6.784, -5.642, 22.092], [-8.794, -2.001, 22.187], [-4.857, -0.222, 22.214]]}, "structure_relaxed_in_r2scan": {"lattice_angstrom": [[-7.707, 5.45, 0.0], [-3.854, -10.9, 0.0], [1.961, 1.49, 39.376]], "species": ["Pt", "Pt", "Pt", "Pt", "Pt", "Pt", "Pt", "Pt", "Pt", "Pt", "Pt", "Pt", "Si", "Si", "Si", "Si", "Si", "Si", "Pt", "Pt", "Pt", "Pt", "Pt", "Pt", "Pt", "Pt", "Pt", "Pt", "Ga", "Ga", "Pt", "Ga", "P", "P", "Ga", "P", "P", "P", "P", "P", "P", "P", "P", "Ga", "Ga", "Ga", "Ga", "Ga", "Ga", "Ga", "Ga", "Ga", "Ga", "P", "P", "P", "P", "P", "Ga", "P", "Ga", "P", "Ga", "P", "Ga", "P", "Ga", "P", "Ga", "P", "Ga", "P", "Ga", "P", "Ga", "P", "Ga", "P", "Ga", "P", "Ga", "P", "Ga", "P", "Ga", "P", "Ga", "P", "Ga", "P", "Ga", "P", "Ga", "P", "Ga", "P", "Ga", "P", "Ga", "P", "Ga", "P", "Ga", "P", "Ga", "P", "Ga", "P", "Ga", "P", "Ga", "P", "Ga", "P", "Ga", "P", "Ga", "P", "Ga", "P", "Ga", "P", "Ga", "P", "Ga", "P", "Ga", "P", "P", "P", "P", "P", "P", "Ga", "Ga", "Ga", "Ga", "Ga", "Ga", "Ga", "P", "Ga", "Ga", "Ga", "P", "P", "P", "P", "P", "Ga", "P", "P", "Ga", "P", "Ga", "Ga", "P", "Ga", "Ga", "Ga", "P", "P", "Ga", "Ga", "P", "P", "Ga", "P", "Pt", "Pt", "Pt", "Pt", "Pt", "Pt", "Pt", "Pt", "Pt", "Pt", "Pt", "Si", "Si", "Si", "Si", "Si", "Si", "Pt", "Pt", "Pt", "Pt", "Pt", "Pt", "Pt", "Pt", "Pt", "Pt", "Pt", "Pt", "Si", "Si", "Si", "Si", "Si", "Si", "Pt", "Pt", "Pt", "Pt", "Pt", "Pt", "Pt", "Pt", "Pt", "Pt", "Pt", "Pt", "Si", "Si", "Si", "Si", "Si", "Si"], "cartesian_positions_angstrom": [[-8.799, -2.616, -15.91], [-1.113, 1.116, -15.883], [-7.811, 0.142, -15.946], [-6.836, 2.822, -15.98], [-6.779, -6.335, -15.883], [-2.999, -4.441, -15.887], [-3.96, 1.92, -15.864], [-9.73, -5.368, -15.892], [-2.054, -1.699, -15.868], [-4.923, -0.849, -15.728], [-5.832, -3.564, -15.758], [-3.984, -7.147, -15.676], [-7.806, 4.678, -14.715], [-7.848, -4.446, -14.649], [-9.656, -0.813, -14.513], [-5.914, 1.087, -14.483], [-3.778, -2.702, -14.34], [-6.025, -8.155, -14.298], [-3.742, -5.127, -13.29], [-3.792, 0.966, -13.309], [-4.254, -9.779, -13.214], [-8.392, -2.543, -13.22], [-6.539, -5.738, -13.209], [-7.85, 0.214, -13.215], [-7.073, 2.876, -13.166], [-1.928, -1.496, -13.046], [-5.542, -1.484, -13.026], [-9.449, -5.486, -12.998], [-1.851, -3.791, -12.117], [-5.579, -3.747, -12.018], [-5.98, -8.126, -11.838], [-10.196, -3.158, -11.713], [-7.664, 4.74, -11.806], [-3.725, -0.777, -11.816], [-5.15, 2.299, -11.703], [-4.054, -6.78, -11.621], [-7.374, -1.317, -11.548], [-7.874, -6.539, -11.507], [-1.947, 1.507, -9.746], [-1.934, -4.198, -9.73], [-5.761, -4.098, -9.655], [-9.697, -4.02, -9.56], [-5.737, 1.346, -9.615], [-3.894, -5.558, -9.592], [-0.06, 0.089, -9.546], [-7.666, -0.031, -9.564], [-3.783, 0.045, -9.563], [-7.748, -5.348, -9.517], [-1.922, -2.788, -7.788], [-5.8, -8.183, -7.731], [-5.757, -2.711, -7.741], [-5.77, 2.752, -7.72], [-9.657, -2.684, -7.656], [-7.736, 4.059, -7.728], [-3.815, -1.39, -7.718], [-7.711, -6.793, -7.672], [-7.691, -1.378, -7.655], [-3.88, -6.822, -7.639], [-3.844, -0.009, -5.789], [-5.777, -4.07, -5.794], [-7.703, -5.435, -5.76], [-5.771, 1.368, -5.792], [-0.016, -0.013, -5.793], [-1.922, -4.088, -5.8], [-3.859, -5.43, -5.759], [-5.786, -9.539, -5.789], [-7.696, 0.012, -5.764], [-9.643, -4.097, -5.768], [-5.781, -8.175, -3.854], [-3.854, -1.362, -3.854], [-5.781, -2.725, -3.854], [-7.708, -6.812, -3.854], [-9.634, -2.725, -3.854], [-7.708, 4.088, -3.854], [-1.927, -2.725, -3.854], [-3.854, -6.812, -3.854], [-5.781, 2.725, -3.854], [-7.708, -1.362, -3.854], [-3.854, -5.45, -1.927], [-5.781, -9.538, -1.927], [-3.854, 0.0, -1.927], [-5.781, -4.088, -1.927], [-7.708, 0.0, -1.927], [-9.634, -4.088, -1.927], [-3.854, -10.9, -1.927], [-1.927, -4.088, -1.927], [-7.708, -5.45, -1.927], [-5.781, 1.362, -1.927], [-1.927, -2.725, 0.0], [-3.854, -6.812, 0.0], [-5.781, -8.175, 0.0], [-3.854, -1.362, 0.0], [-5.781, 2.725, 0.0], [-7.708, -1.362, 0.0], [-9.634, -2.725, 0.0], [-7.708, 4.088, 0.0], [-5.781, -2.725, 0.0], [-7.708, -6.812, 0.0], [-3.854, -10.9, 1.927], [-1.927, -4.088, 1.927], [-3.854, -5.45, 1.927], [-5.781, -9.538, 1.927], [-7.708, -5.45, 1.927], [-5.781, 1.362, 1.927], [-7.708, 0.0, 1.927], [-9.634, -4.088, 1.927], [-3.854, 0.0, 1.927], [-5.781, -4.088, 1.927], [-9.634, -2.725, 3.854], [-7.708, 4.088, 3.854], [-1.927, -2.725, 3.854], [-3.854, -6.812, 3.854], [-5.781, -2.725, 3.854], [-7.708, -6.812, 3.854], [-5.781, 2.725, 3.854], [-7.708, -1.362, 3.854], [-5.781, -8.175, 3.854], [-3.854, -1.362, 3.854], [-7.709, -0.008, 5.79], [-9.642, -4.082, 5.79], [-3.858, -10.897, 5.769], [-1.923, -4.088, 5.798], [-3.857, -0.001, 5.762], [-5.788, -4.094, 5.789], [-7.717, -5.452, 5.788], [-5.782, 1.357, 5.774], [-3.85, -5.447, 5.783], [-5.784, -9.535, 5.767], [-3.869, -1.395, 7.657], [-7.711, 4.079, 7.681], [-7.714, -1.368, 7.727], [-3.852, -6.787, 7.727], [-7.714, -6.804, 7.729], [-5.778, -8.145, 7.668], [-5.786, 2.724, 7.693], [-9.64, -2.715, 7.72], [-5.798, -2.748, 7.73], [-1.93, -2.737, 7.745], [-3.873, 0.019, 9.512], [-7.701, 5.459, 9.577], [-1.936, 1.33, 9.525], [-7.732, -0.015, 9.664], [-3.846, -5.423, 9.671], [-7.715, -5.442, 9.674], [-5.811, 1.343, 9.596], [-9.625, -4.09, 9.646], [-5.79, -4.084, 9.703], [-1.923, -4.076, 9.719], [-3.808, -1.339, 11.402], [-5.873, -8.223, 11.408], [-7.686, 4.118, 11.481], [-3.885, -6.925, 11.493], [-5.808, 2.691, 11.52], [-7.75, -6.851, 11.57], [-5.788, -2.609, 11.549], [-9.607, -2.768, 11.596], [-7.742, -1.287, 11.65], [-1.89, -2.689, 11.655], [-4.005, -0.084, 13.32], [-7.854, 5.338, 13.471], [-5.659, -9.316, 13.48], [-5.776, 1.44, 13.504], [-3.873, -6.39, 13.747], [-7.556, -0.127, 13.803], [-9.585, -3.741, 13.82], [-5.687, -3.16, 13.863], [-7.792, -6.582, 13.935], [-1.879, -3.135, 14.034], [-7.553, -4.226, 14.825], [-2.015, -5.228, 15.002], [-3.788, -2.14, 15.068], [-9.886, -5.693, 15.121], [-5.721, -7.551, 15.13], [-4.856, -4.766, 15.316], [-0.971, -1.495, 15.378], [-2.868, 0.647, 15.41], [-2.904, -7.977, 15.419], [-4.99, 2.532, 15.399], [-6.477, -1.639, 15.435], [-8.611, -1.892, 16.523], [-4.881, -0.18, 16.582], [-6.828, 3.327, 16.628], [-6.728, -5.673, 16.645], [-4.821, -9.252, 16.698], [-3.032, -3.877, 16.794], [-8.696, -6.586, 17.799], [-7.806, -3.801, 17.893], [-7.838, 5.22, 17.915], [-8.78, 2.502, 17.937], [-9.675, -0.257, 17.974], [-3.968, -2.007, 18.005], [-5.815, 1.579, 17.953], [-5.829, -7.471, 18.002], [-2.951, 0.691, 18.071], [-10.669, -2.937, 18.065], [-6.791, -1.101, 18.052], [-4.91, -4.762, 18.074], [-3.907, -6.592, 19.428], [-2.007, -1.137, 19.385], [-9.691, -4.785, 19.287], [-5.89, -2.926, 19.407], [-7.788, 0.719, 19.354], [-3.92, 2.522, 19.349], [-5.862, -7.486, 20.738], [-3.924, -2.046, 20.774], [-7.768, 5.225, 20.712], [-7.794, -3.846, 20.704], [-9.726, -0.209, 20.782], [-5.839, 1.586, 20.697], [-4.892, -4.744, 20.776], [-2.964, 0.686, 20.83], [-10.663, -2.979, 20.788], [-6.85, -1.101, 20.776], [-8.746, 2.502, 20.753], [-8.752, -6.568, 20.658], [-4.91, -9.309, 22.143], [-2.954, -3.874, 22.181], [-6.828, 3.412, 22.067], [-6.792, -5.662, 22.091], [-8.784, -2.001, 22.159], [-4.851, -0.253, 22.187]]}}], "notes_on_the_results": {"notes": ["the search could add or remove atoms at the chemical potentials given, as if from a reservoir, and the interface energy includes what that gained; had the two crystals been their only source, with pure elements left over, the same cells would give 1.33 J/m², or less if those elements reacted in turn", "the learned potential has this contact's own cell up to 4% from r²SCAN's, so its choice of cells, and the strain energy that the interface energy rests on, are less sure"]}, "run_times": ["structure search with the learned potential PET-MAD, 5 runs (98 to 221 atoms): 534 to 1,125 s each on 16 vCPUs (AMD EPYC, Intel Xeon).", "r²SCAN relaxation in our DFT code, 4 runs (98 to 221 atoms): 82 to 321 s each on 16 vCPUs (AMD EPYC).", "r²SCAN single point in our DFT code (145 atoms): 634 s on 16 vCPUs (AMD EPYC).", "r²SCAN single point in our DFT code, 2 runs (98 to 139 atoms): 157 to 161 s each on 16 vCPUs (AMD EPYC, Intel Xeon).", "r²SCAN single point in our DFT code (221 atoms): 112 s on 60 vCPUs (AMD EPYC)."]}